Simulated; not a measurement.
{"formula": "CdSnGeBr6", "space_group": "P-31c", "property": "Bader charges", "method": {"name": "r²SCAN+rVV10, with Bader's analysis of the density", "program": "our DFT code", "known_error": "In our tests on over 100 crystals, our DFT code's and VASP's mean charges of an element differed by 0.01 e in the median, and by about 0.3 e at most, in perchlorates, where our DFT code's match a calculation with all the electrons."}, "notes": ["A Bader charge is not an oxidation state: in a salt it's usually smaller, and in an alloy it also counts how the atoms share the space.", "Our own script averages the atoms' charges, and gives any maximum of the density on a bond between two like atoms of a non-metal or metalloid to those atoms.", "The values leave out spin–orbit coupling.", "The remaining notes are on the crystal's structure and ground state.", "The gap of a halide in r²SCAN+rVV10 is typically 25 to 35% too narrow, by our tests.", "With spin–orbit coupling a gap in r²SCAN+rVV10 is usually too narrow, so it needn't be nearer the real one than the gap without."], "structure": {"cell": {"a": 7.008, "c": 13.017}, "sites": [["Cd", "2c", "1/3", "2/3", 0.25], ["Sn", "2b", 0, 0, 0], ["Ge", "2d", "2/3", "1/3", 0.25], ["Br", "12i", 0.0021, 0.3524, 0.127]], "relaxed_in": "r²SCAN+rVV10", "starting_structure": "a calculated one from the Alexandria database"}, "values": {"mean_charges_e": {"Cd": 1.09, "Sn": 1.23, "Ge": 1.02, "Br": -0.56}, "mean_basin_volumes_Å3": {"Cd": 17.0, "Sn": 23.6, "Ge": 17.4, "Br": 36.3}}, "ground_state": {"method": "r²SCAN+rVV10", "program": "our DFT code", "energy_above_hull_meV_per_atom": 43, "magnetic_order": "none"}, "run_times": {"this_property": ["Our DFT code, r²SCAN+rVV10 single point with Bader charges (18 atoms, 75 k-points): 51 s on 4 vCPUs (Intel Xeon)."]}}